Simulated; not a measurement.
{"series": "Loss of NEt2 from Te(NEt2)Z as a radical, in the gas", "what_changes": "the ligand Z, which stays", "about": "These values are gathered from the members' own records, and the series may have further members that aren't given here. A pair of members is compared in the methods that have both. The methods disagree on it if two put it in opposite orders, each by more than any stated margin, and it's otherwise too close to tell if one is within that margin. Signs are counted likewise. A percentage is null where the mean size is within the margin. Agreement between methods doesn't show that they're right.", "quantities": [{"quantity": "the reaction's enthalpy at 298 K, in kJ/mol", "methods_and_checks": ["Single points, in Gaussian bases, on PBE0-D3(BJ) structures, with shared vibrational and spin–orbit terms. CCSD(T) is in a triple-zeta basis, with MP2's correction to quadruple zeta. A member may never have been made. The check that follows covers only the members that are marked as within it. On 36 measured main-group bond enthalpies (nearly all to H, halogens or alkyls, and none of them to Ga or In), ωB97M-V is off by a mean of 10 kJ/mol (3.1%), and passes the marks that were set beforehand."], "members": [{"member": "TeH(NEt2) (Z = H)", "note": "TeH has a degenerate ground state, whose spin–orbit lowering (about 22 kJ/mol to first order) is treated only roughly, and may be missed in part or wholly. Every method shares that error.", "ωB97M-V": 156.9, "PBE0-D3(BJ)": 155.8, "r²SCAN-D4": 140.5, "ωB97M(2)": 171.0, "CCSD(T)": 169.0}, {"member": "TeMe(NEt2) (Z = Me)", "note": "TeMe has a degenerate ground state, whose spin–orbit lowering (about 22 kJ/mol to first order) is treated only roughly, and may be missed in part or wholly. Every method shares that error.", "ωB97M-V": 159.6, "PBE0-D3(BJ)": 157.5, "r²SCAN-D4": 142.0, "ωB97M(2)": 174.3, "CCSD(T)": 172.5}, {"member": "TeCl(NEt2) (Z = Cl)", "note": "TeCl has a degenerate ground state, whose spin–orbit lowering (about 22 kJ/mol to first order) is treated only roughly, and may be missed in part or wholly. Every method shares that error.", "ωB97M-V": 185.3, "PBE0-D3(BJ)": 185.8, "r²SCAN-D4": 174.0, "ωB97M(2)": 201.8, "CCSD(T)": 199.2}, {"member": "Te(NEt2)2 (Z = NEt2, diethylamido)", "ωB97M-V": 165.1, "PBE0-D3(BJ)": 156.3, "r²SCAN-D4": 139.6, "ωB97M(2)": 175.0, "CCSD(T)": 176.7}], "agreement": {"margin": 4.0, "all methods": {"on_each_member's_sign": {"agree": 4, "disagree": 0}, "on_each_pair's_order": {"agree": 3, "disagree": 0, "too_close_to_tell": 3}}, "PBE0-D3(BJ) against ωB97M-V": {"on_each_member's_sign": {"agree": 4, "disagree": 0}, "on_each_pair's_order": {"agree": 3, "disagree": 0, "too_close_to_tell": 3}, "mean_difference": -2.87, "mean_absolute_difference_as_percent_of_the_mean_size": 1.9, "mean_absolute_difference_in_changes_between_members_as_percent_of_their_mean_size": 31.9}, "r²SCAN-D4 against ωB97M-V": {"on_each_member's_sign": {"agree": 4, "disagree": 0}, "on_each_pair's_order": {"agree": 3, "disagree": 0, "too_close_to_tell": 3}, "mean_difference": -17.7, "mean_absolute_difference_as_percent_of_the_mean_size": 10.6, "mean_absolute_difference_in_changes_between_members_as_percent_of_their_mean_size": 48.3}, "ωB97M(2) against ωB97M-V": {"on_each_member's_sign": {"agree": 4, "disagree": 0}, "on_each_pair's_order": {"agree": 3, "disagree": 0, "too_close_to_tell": 3}, "mean_difference": 13.8, "mean_absolute_difference_as_percent_of_the_mean_size": 8.3, "mean_absolute_difference_in_changes_between_members_as_percent_of_their_mean_size": 22.5}, "CCSD(T) against ωB97M-V": {"on_each_member's_sign": {"agree": 4, "disagree": 0}, "on_each_pair's_order": {"agree": 5, "disagree": 0, "too_close_to_tell": 1}, "mean_difference": 12.6, "mean_absolute_difference_as_percent_of_the_mean_size": 7.6, "mean_absolute_difference_in_changes_between_members_as_percent_of_their_mean_size": 8.5}}}, {"quantity": "the length of the bond that breaks, in Å", "methods_and_checks": ["Relaxed in PBE0-D3(BJ), in the DFT code. On 33 measured gas-phase bond lengths, PBE0-D3(BJ) is off by a mean of 0.009 Å (0.5%), and passes the marks that were set beforehand."], "members": [{"member": "TeH(NEt2) (Z = H)", "PBE0-D3(BJ)": 2.016}, {"member": "TeMe(NEt2) (Z = Me)", "PBE0-D3(BJ)": 2.031}, {"member": "TeCl(NEt2) (Z = Cl)", "PBE0-D3(BJ)": 1.965}, {"member": "Te(NEt2)2 (Z = NEt2, diethylamido)", "PBE0-D3(BJ)": 2.024}]}]}